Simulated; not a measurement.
{"formula": "NH4Fe(HAsO4)2", "space_group": "P-1", "property": "relaxed structure and formation energy", "method": {"name": "r²SCAN+U (U = 2.5 eV on Fe)", "program": "dft", "known_error": "On oxides and halides with a U in our tests, it missed measured formation enthalpies by 0.03 eV per atom and volumes by 1% on average. Its competing phases and elements may have used any of our builds. Put on one zero, their energies agreed within 0.13 meV per atom in nine of ten, but about one magnetic run in fifty ended in another state."}, "notes": ["DFT took every step of the relaxation. No distortion of lower symmetry was looked for, except any that an order of spins or orbitals brings, so the crystal may be unstable against one.", "The hull is built from a list of measured and predicted phases of these elements, in the same method. Most of those were relaxed by a learned potential and then loosely by DFT, which in a few left the potential's cell as it was.", "The energies of the metals with a U, and of O₂, F₂ and Cl₂, each have a shift that is fitted to measured formation enthalpies.", "The formation energy leaves out zero-point energy, which matters with so much hydrogen, and in our tests those of compounds rich in N–H bonds lay 0.06 to 0.19 eV per atom below their measured enthalpies.", "A label such as N1 counts that element's sites, in the structure's order.", "Its gap is called direct or indirect in the zone of the magnetic cell, which is twice as large as the crystal's primitive cell and folds its bands.", "In our tests on oxides, the gap in r²SCAN with a U missed measured ones by 0.5 eV on average, and was about as often too wide as too narrow.", "r²SCAN+U can choose the wrong magnetic order, or give one to a crystal that really has none."], "values": {"formation_energy_eV_per_atom": -1.119, "energy_above_hull_meV_per_atom": 94, "band_gap_eV": 2.57, "gap_is_direct": true, "least_direct_gap_eV": 2.57, "density_g_per_cm3": 3.3, "volume_Å3_per_atom": 9.89, "magnetic_order": "antiferromagnetic", "kind_of_order_is_decided_in_this_method": true, "net_moment_μB_per_formula_unit": 0.0, "dimensions_of_bonding": 3, "is_polar": false, "nearest_neighbours_Å": {"H–O": 1.0, "N–H": 1.02, "As–O": 1.66, "Fe–O": 1.96}, "neighbours": {"N1": "4 H (2 at 1.02 and 2 at 1.16 Å)", "N2": "4 H (2 at 1.02, 1 at 1.03 and 1 at 1.04 Å)", "H1 and H6": "1 N at 1.03 to 1.04 Å, facing 1 O at 1.84 to 1.90 Å (N–H···O 171 to 174°)", "H2": "1 N at 1.02 Å, facing 1 O at 2.42 Å (N–H···O 170°)", "H3": "1 N at 1.16 Å, facing 1 O at 1.47 Å (N–H···O 180°)", "H4 and H7": "1 N at 1.02 Å, facing 1 O at 2.10 to 2.15 Å (N–H···O 136 to 142°)", "H5, H8 and H9": "1 O at 1.00 Å, facing 1 O at 1.63 to 1.66 Å (O–H···O 164 to 176°)", "Fe1 and Fe2": "6 O at 1.96 to 2.07 Å [FeO₆ octahedron, angles 84 to 96°]", "As1, As2 and As3": "4 O at 1.66 to 1.74 Å [AsO₄ tetrahedron, angles 102 to 118°]", "O1, O10 and O12": "1 H at 1.63 to 1.66 Å (bonded to another atom), 1 As at 1.67 to 1.69 Å and 1 Fe at 2.02 to 2.07 Å (As–O–Fe 124 to 137°)", "O2": "1 H at 1.47 Å (bonded to another atom), 1 As at 1.70 Å and 1 Fe at 2.07 Å (As–O–Fe 120°)", "O3, O4 and O9": "1 H at 1.00 Å and 1 As at 1.72 to 1.74 Å", "O5, O6, O7, O8 and O11": "1 As at 1.66 to 1.68 Å and 1 Fe at 1.96 to 2.01 Å (As–O–Fe 122 to 171°)"}, "lowest_mixture_of_other_formulas": [{"formula": "FeAsO4·2H2O", "space_group": "Pbca", "share_of_atoms": 0.333, "formation_energy_eV_per_atom": -1.339}, {"formula": "H2O", "space_group": "Cmc2_1", "share_of_atoms": 0.292, "formation_energy_eV_per_atom": -1.094, "structure_is_from": "the Materials Project"}, {"formula": "As2O3", "space_group": "P2_1/c", "share_of_atoms": 0.208, "formation_energy_eV_per_atom": -1.354, "structure_is_from": "the Materials Project"}, {"formula": "FeO(OH)", "space_group": "Pnma", "share_of_atoms": 0.111, "formation_energy_eV_per_atom": -1.488, "structure_is_from": "the Materials Project"}, {"formula": "N2", "share_of_atoms": 0.056}], "energy_above_that_mixture_meV_per_atom": 94}, "measured": ["The calculation began from the structure of COD 2239526 (Ouerfelli et al., Acta Crystallographica E, 2014, doi:10.1107/S1600536814008691).", "Measured: volume 10.08 Å³/atom (298 K, diffraction)."], "structure": {"cell": {"a": 7.253, "b": 9.082, "c": 9.759, "alpha": 64.52, "beta": 71.25, "gamma": 70.15}, "sites": [["N", "1a", 0, 0, 0], ["N", "2i", 0.1035, 0.1561, 0.5368], ["H", "2i", 0.0491, 0.7939, 0.4368], ["H", "2i", 0.1345, 0.933, 0.0305], ["H", "2i", 0.0393, 0.1221, -0.0203], ["H", "2i", 0.1498, 0.1902, 0.4189], ["H", "2i", 0.0919, 0.7437, 0.7349], ["H", "2i", 0.1337, 0.0273, 0.591], ["H", "2i", 0.1784, 0.2006, 0.5779], ["H", "2i", 0.2239, 0.5492, 0.3041], ["H", "2i", 0.3999, 0.968, 0.7709], ["Fe", "1h", 0.5, 0.5, 0.5], ["Fe", "2i", 0.2994, 0.2733, 0.0579], ["As", "2i", 0.0445, 0.4347, 0.7853], ["As", "2i", 0.406, 0.6521, 0.7754], ["As", "2i", 0.4199, 0.8738, 0.2348], ["O", "2i", 0.0721, 0.3717, 0.21], ["O", "2i", 0.0886, 0.2771, 0.955], ["O", "2i", 0.1006, 0.6351, 0.2714], ["O", "2i", 0.2052, 0.7994, 0.6974], ["O", "2i", 0.2417, 0.054, 0.2113], ["O", "2i", 0.2585, 0.4477, 0.6554], ["O", "2i", 0.3106, 0.5075, 0.9332], ["O", "2i", 0.3334, 0.7278, 0.3988], ["O", "2i", 0.3742, 0.0922, 0.7391], ["O", "2i", 0.4259, 0.4174, 0.3619], ["O", "2i", 0.4709, 0.8216, 0.0788], ["O", "2i", 0.4952, 0.2325, 0.1849]], "relaxed_in": "r²SCAN+U (U = 2.5 eV on Fe)", "before_relaxation": {"source": "a measured one from the Crystallography Open Database", "space_group": "P-1", "cell": {"a": 7.347, "b": 9.192, "c": 9.75, "alpha": 64.55, "beta": 70.71, "gamma": 69.64}, "sites": [["N", "1a", 0, 0, 0], ["N", "2i", 0.1133, 0.1637, 0.5303], ["H", "2i", 0.026, 0.793, 0.452], ["H", "2i", 0.045, 0.905, 0.025], ["H", "2i", 0.063, 0.035, 0.034], ["H", "2i", 0.126, 0.186, 0.433], ["H", "2i", 0.129, 0.757, 0.718], ["H", "2i", 0.144, 0.074, 0.575], ["H", "2i", 0.144, 0.249, 0.534], ["H", "2i", 0.207, 0.573, 0.29], ["H", "2i", 0.387, 0.99, 0.781], ["Fe", "1h", 0.5, 0.5, 0.5], ["Fe", "2i", 0.2953, 0.2779, 0.0573], ["As", "2i", 0.0471, 0.4413, 0.7829], ["As", "2i", 0.4075, 0.6512, 0.7813], ["As", "2i", 0.422, 0.8749, 0.2323], ["O", "2i", 0.0723, 0.3645, 0.2191], ["O", "2i", 0.0927, 0.2983, 0.9539], ["O", "2i", 0.095, 0.6371, 0.2655], ["O", "2i", 0.2068, 0.8023, 0.7097], ["O", "2i", 0.2427, 0.0526, 0.208], ["O", "2i", 0.2542, 0.4507, 0.6459], ["O", "2i", 0.3163, 0.5098, 0.9423], ["O", "2i", 0.3405, 0.7307, 0.3989], ["O", "2i", 0.3745, 0.0844, 0.749], ["O", "2i", 0.4321, 0.4228, 0.3563], ["O", "2i", 0.4773, 0.817, 0.0791], ["O", "2i", 0.4864, 0.2332, 0.1883]]}}, "notes_on_the_results": {"notes": ["Through its 6 O, each Fe shares corners with 6 As. Through its 4 O, each As shares corners with 3 Fe. That count leaves out N.", "The formation energy is relative to N₂ molecules, H₂ molecules, Fe's fitted energy, black As (not its usual form) and O₂'s fitted energy.", "Occupations of the d shells' natural orbitals, out of 1 for each spin, with U = 2.5 eV on Fe: Fe1, majority 1.00 × 2, 0.99 × 3 and minority 0.24, 0.20, 0.09 × 3; Fe2, majority 1.00 × 2, 0.99 × 3 and minority 0.24, 0.22, 0.09, 0.08 × 2."]}, "run_times": {"relaxation_and_ground_state": ["The learned potential PET-OMat, first guess at the structure, which DFT may not use (54 atoms): 24 s on 4 vCPUs (AMD EPYC).", "r²SCAN+U single point, 46 runs: from 11 s (54 atoms, 24 k-points, spin-polarised, light settings) to 31 s (108 atoms, 12 k-points, spin-polarised, light settings) on 16 vCPUs (AMD EPYC), summing to 16 min.", "r²SCAN+U relaxation, 9 runs (spin-polarised): from 43 s (54 atoms, 12 k-points, 12 steps) to 3.8 min (108 atoms, 40 k-points, 7 steps) on 16 vCPUs (AMD EPYC), summing to 13 min.", "r²SCAN+U single point with band energies, 2 runs (108 atoms, 40 k-points, spin-polarised): 2.6 min (bands at 46 k-points) and 3.6 min (bands at 68 k-points) on 16 vCPUs (AMD EPYC).", "Together these used 9.4 vCPU-hours."]}}